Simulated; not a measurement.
{"formula": "KSeCN", "space_group": "P2_1/c", "property": "Bader charges", "method": {"name": "r²SCAN+rVV10, with Bader's analysis of the density", "program": "our DFT code", "known_error": "In our tests on over 100 crystals, our DFT code's and VASP's mean charges of an element differed by 0.01 e in the median, and by about 0.3 e at most, in perchlorates, where our DFT code's match a calculation with all the electrons."}, "notes": ["A Bader charge is not an oxidation state: in a salt it's usually smaller, and in an alloy it also counts how the atoms share the space.", "Our own script averages the atoms' charges, and gives any maximum of the density on a bond between two like atoms of a non-metal or metalloid to those atoms.", "The remaining notes are on the crystal's structure and ground state.", "The gap in r²SCAN+rVV10 is typically 20 to 30% too narrow, by our tests."], "values": {"mean_charges_e": {"K": 0.86, "C": 0.69, "N": -1.42, "Se": -0.12}, "mean_basin_volumes_Å3": {"K": 21.3, "C": 11.5, "N": 21.8, "Se": 38.0}}, "structure": {"cell": {"a": 4.46, "b": 7.535, "c": 11.351, "beta": 102.85}, "sites": [["K", "4e", 0.1232, 0.2003, 0.4039], ["C", "4e", 0.3447, 0.7153, 0.3807], ["N", "4e", 0.2536, 0.6673, 0.9312], ["Se", "4e", 0.4863, 0.5393, 0.3024]], "relaxed_in": "r²SCAN+rVV10", "starting_structure": "a calculated one from the Materials Project"}, "ground_state": {"method": "r²SCAN+rVV10", "program": "our DFT code", "energy_above_hull_meV_per_atom": 153, "magnetic_order": "none"}, "run_times": {"this_property": ["Our DFT code, r²SCAN+rVV10 single point with Bader charges (16 atoms, 120 k-points): 14 s on 16 vCPUs (AMD EPYC)."]}}